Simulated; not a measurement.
{"formula": "Ba(VO)2(AsO4)2", "space_group": "Cc", "property": "electric field gradients and quadrupole couplings", "method": {"name": "r²SCAN+U (U = 1 eV on V)", "program": "dft", "known_error": "In our tests on 74 crystals, none a known magnet or with a U, 83 quadrupole couplings lay typically 10% from the measured ones, but small ones can be far off, and in four salts with nearly degenerate d orbitals Fe's Mössbauer splittings were mostly 1.6 to 3 times too large."}, "notes": ["The gradients are for atoms at rest. Vzz is the tensor's principal value of largest size. A coupling is the size of eQVzz/h, for the isotope's tabulated quadrupole moment Q (Stone, IAEA, INDC(NDS)-0833, 2021). A site's number counts its element's sites in the structure's order.", "The gradients are those of the magnetic state, whose order, uneven filling of the orbitals or slight distortion can give a site a gradient or an asymmetry that the structure's symmetry forbids. Where it makes a site's atoms differ, the largest is given. An NQR line leaves out the hyperfine field of that order, which would split it.", "The remaining notes are on the crystal's structure and ground state.", "r²SCAN+U can choose the wrong magnetic order, or give one to a crystal that really has none.", "A U can give moments to a compound with one d electron that really has none, as it does the metal SrVO₃, and VO₂, whose ions really pair."], "caution": "Some of these results are doubtful; see the notes after them.", "structure": {"cell": {"a": 25.945, "b": 4.662, "c": 18.251, "beta": 134.56}, "sites": [["Ba", "4a", 0, 0.1335, 0], ["Ba", "4a", 0.2438, 0.3208, 0.4992], ["V", "4a", 0.0476, 0.4675, 0.3746], ["V", "4a", 0.1746, 0.2727, 0.725], ["V", "4a", 0.3253, 0.2184, 0.7733], ["V", "4a", 0.4473, 0.0202, 0.1205], ["As", "4a", 0.0768, 0.0104, 0.269], ["As", "4a", 0.1921, 0.2261, 0.1104], ["As", "4a", 0.3073, 0.2804, 0.3842], ["As", "4a", 0.4206, 0.4694, 0.2274], ["O", "4a", 0.0149, 0.1886, 0.1581], ["O", "4a", 0.0371, 0.3, 0.7583], ["O", "4a", 0.0423, 0.3297, 0.4492], ["O", "4a", 0.0978, 0.4279, 0.6455], ["O", "4a", 0.1056, 0.2013, 0.3715], ["O", "4a", 0.1415, 0.0454, 0.1206], ["O", "4a", 0.1472, 0.337, 0.9897], ["O", "4a", 0.1552, 0.0579, 0.803], ["O", "4a", 0.2238, 0.4722, 0.6853], ["O", "4a", 0.2376, 0.4763, 0.3488], ["O", "4a", 0.2602, 0.0214, 0.1437], ["O", "4a", 0.2755, 0.023, 0.8107], ["O", "4a", 0.3457, 0.4458, 0.7015], ["O", "4a", 0.352, 0.1868, 0.5059], ["O", "4a", 0.3581, 0.4639, 0.3752], ["O", "4a", 0.3867, 0.2806, 0.1224], ["O", "4a", 0.4005, 0.0526, 0.8518], ["O", "4a", 0.4541, 0.1629, 0.048], ["O", "4a", 0.4587, 0.215, 0.7369], ["O", "4a", 0.484, 0.3018, 0.3401]], "relaxed_in": "r²SCAN+U (U = 1 eV on V)", "starting_structure": "a calculated one from the Materials Project"}, "values": {"sites": {"Ba1": {"Vzz_1e21_V_per_m2": 10.2, "asymmetry": 0.18, "isotope": "137Ba", "quadrupole_coupling_size_MHz": 58.0, "highest_NQR_line_MHz": 29.2}, "Ba2": {"Vzz_1e21_V_per_m2": 19.5, "asymmetry": 0.05, "isotope": "137Ba", "quadrupole_coupling_size_MHz": 111, "highest_NQR_line_MHz": 55.5}, "V1": {"Vzz_1e21_V_per_m2": -2.73, "asymmetry": 0.15, "isotope": "51V", "quadrupole_coupling_size_MHz": 3.43, "highest_NQR_line_MHz": 0.734}, "V2": {"Vzz_1e21_V_per_m2": -2.03, "asymmetry": 0.13, "isotope": "51V", "quadrupole_coupling_size_MHz": 2.55, "highest_NQR_line_MHz": 0.545}, "V3": {"Vzz_1e21_V_per_m2": 1.77, "asymmetry": 0.7, "isotope": "51V", "quadrupole_coupling_size_MHz": 2.23, "highest_NQR_line_MHz": 0.453}, "V4": {"Vzz_1e21_V_per_m2": -1.56, "asymmetry": 0.73, "isotope": "51V", "quadrupole_coupling_size_MHz": 1.96, "highest_NQR_line_MHz": 0.396}, "As1": {"Vzz_1e21_V_per_m2": -3.62, "asymmetry": 0.21, "Vzz_axis": "at 34° to its shortest bond (to O)", "isotope": "75As", "quadrupole_coupling_size_MHz": 27.3, "highest_NQR_line_MHz": 13.7}, "As2": {"Vzz_1e21_V_per_m2": -3.44, "asymmetry": 0.88, "Vzz_axis": "at 24° to its shortest bond (to O)", "isotope": "75As", "quadrupole_coupling_size_MHz": 25.9, "highest_NQR_line_MHz": 14.5}, "As3": {"Vzz_1e21_V_per_m2": -3.3, "asymmetry": 0.37, "Vzz_axis": "at 20° to its shortest bond (to O)", "isotope": "75As", "quadrupole_coupling_size_MHz": 24.8, "highest_NQR_line_MHz": 12.7}, "As4": {"Vzz_1e21_V_per_m2": 3.3, "asymmetry": 0.68, "Vzz_axis": "at 75° to its shortest bond (to O)", "isotope": "75As", "quadrupole_coupling_size_MHz": 24.8, "highest_NQR_line_MHz": 13.3}, "O1": {"Vzz_1e21_V_per_m2": 14.3, "asymmetry": 0.35, "isotope": "17O", "quadrupole_coupling_size_MHz": 8.85, "highest_NQR_line_MHz": 2.59}, "O2": {"Vzz_1e21_V_per_m2": 12.8, "asymmetry": 0.48, "isotope": "17O", "quadrupole_coupling_size_MHz": 7.89, "highest_NQR_line_MHz": 2.27}, "O3": {"Vzz_1e21_V_per_m2": -2.63, "asymmetry": 0.69, "isotope": "17O", "quadrupole_coupling_size_MHz": 1.63, "highest_NQR_line_MHz": 0.453}, "O4": {"Vzz_1e21_V_per_m2": -2.85, "asymmetry": 0.59, "isotope": "17O", "quadrupole_coupling_size_MHz": 1.76, "highest_NQR_line_MHz": 0.499}, "O5": {"Vzz_1e21_V_per_m2": 12.7, "asymmetry": 0.26, "isotope": "17O", "quadrupole_coupling_size_MHz": 7.88, "highest_NQR_line_MHz": 2.33}, "O6": {"Vzz_1e21_V_per_m2": 14.2, "asymmetry": 0.36, "isotope": "17O", "quadrupole_coupling_size_MHz": 8.79, "highest_NQR_line_MHz": 2.57}, "O7": {"Vzz_1e21_V_per_m2": 13.4, "asymmetry": 0.38, "isotope": "17O", "quadrupole_coupling_size_MHz": 8.32, "highest_NQR_line_MHz": 2.43}, "O8": {"Vzz_1e21_V_per_m2": 13.5, "asymmetry": 0.36, "isotope": "17O", "quadrupole_coupling_size_MHz": 8.35, "highest_NQR_line_MHz": 2.44}, "O9": {"Vzz_1e21_V_per_m2": 13.1, "asymmetry": 0.5, "isotope": "17O", "quadrupole_coupling_size_MHz": 8.09, "highest_NQR_line_MHz": 2.32}, "O10": {"Vzz_1e21_V_per_m2": 12.9, "asymmetry": 0.35, "isotope": "17O", "quadrupole_coupling_size_MHz": 7.97, "highest_NQR_line_MHz": 2.34}, "O11": {"Vzz_1e21_V_per_m2": 13.0, "asymmetry": 0.33, "isotope": "17O", "quadrupole_coupling_size_MHz": 8.07, "highest_NQR_line_MHz": 2.37}, "O12": {"Vzz_1e21_V_per_m2": 12.9, "asymmetry": 0.51, "isotope": "17O", "quadrupole_coupling_size_MHz": 8.01, "highest_NQR_line_MHz": 2.3}, "O13": {"Vzz_1e21_V_per_m2": 13.4, "asymmetry": 0.29, "isotope": "17O", "quadrupole_coupling_size_MHz": 8.31, "highest_NQR_line_MHz": 2.46}, "O14": {"Vzz_1e21_V_per_m2": 13.5, "asymmetry": 0.38, "isotope": "17O", "quadrupole_coupling_size_MHz": 8.36, "highest_NQR_line_MHz": 2.44}, "O15": {"Vzz_1e21_V_per_m2": 14.1, "asymmetry": 0.39, "isotope": "17O", "quadrupole_coupling_size_MHz": 8.74, "highest_NQR_line_MHz": 2.55}, "O16": {"Vzz_1e21_V_per_m2": 13.2, "asymmetry": 0.36, "isotope": "17O", "quadrupole_coupling_size_MHz": 8.18, "highest_NQR_line_MHz": 2.39}, "O17": {"Vzz_1e21_V_per_m2": -2.84, "asymmetry": 0.46, "isotope": "17O", "quadrupole_coupling_size_MHz": 1.76, "highest_NQR_line_MHz": 0.507}, "O18": {"Vzz_1e21_V_per_m2": -2.68, "asymmetry": 0.59, "isotope": "17O", "quadrupole_coupling_size_MHz": 1.66, "highest_NQR_line_MHz": 0.47}, "O19": {"Vzz_1e21_V_per_m2": 12.7, "asymmetry": 0.54, "isotope": "17O", "quadrupole_coupling_size_MHz": 7.83, "highest_NQR_line_MHz": 2.24}, "O20": {"Vzz_1e21_V_per_m2": 14.1, "asymmetry": 0.38, "isotope": "17O", "quadrupole_coupling_size_MHz": 8.71, "highest_NQR_line_MHz": 2.54}}}, "ground_state": {"method": "r²SCAN+U", "program": "dft", "energy_above_hull_meV_per_atom": 6, "magnetic_order": "antiferromagnetic", "kind_of_order_is_decided_in_this_method": false}, "notes_on_the_results": {"notes": ["By Löwdin's projections, As1's p orbital along the axis of Vzz holds 0.66 electrons, and the two across it 0.66 each on average; As2's p orbital along the axis of Vzz holds 0.66 electrons, and the two across it 0.66 each on average; As4's p orbital along the axis of Vzz holds 0.67 electrons, and the two across it 0.66 each on average. These counts move charge from anions to cations, so they compare only between sites with like neighbours, and to about 0.03 electron. In our tests an imbalance of under 0.2 electron followed the gradient poorly.", "Where the asymmetry is near 1, Vzz's sign and axis say little.", "The remaining notes are on the crystal's structure and ground state.", "The magnetic order is undecided, since the lowest states are too close to rank with confidence.", "The gap depends on the order: in r²SCAN+U and on the same k-points, another state, with a net moment of 0.5 μB per formula unit, has a gap that is 0.14 eV narrower.", "The electrons with a U may settle in several states, and this is the lowest that a search found in this cell."]}, "run_times": {"this_property": ["r²SCAN+U single point with electric field gradients (60 atoms, 81 k-points, spin-polarised): 8.9 min on 16 vCPUs (AMD EPYC).", "r²SCAN+U single point (60 atoms, 81 k-points, spin-polarised): 28 min on 16 vCPUs (Intel Xeon).", "Together these used 9.8 vCPU-hours."]}}